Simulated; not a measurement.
{"formula": "ThC", "space_group": "Fm-3m", "property": "formation and cohesive energy", "units": {"formation energy": "eV per atom", "cohesive energy": "eV per atom"}, "notes": ["These energies are for 0 K, without zero-point motion, and without spin–orbit coupling unless their method names it.", "The starting structure is a calculated one from the Materials Project, with 2 atoms in the primitive cell.", "A method without structure_from relaxed the crystal itself. Its time sums all of its runs on this crystal, with any search of magnetic orders. A method with structure_from starts from that ground state, whose runs its time leaves out, and so does one with relaxed_again_from, which then relaxes the crystal by its own method. Runs on elements and free atoms, which many crystals share, are mostly left out too. Machines differ, so like runs' times can differ severalfold. K-points are counted before symmetry."], "calculated": {"learned potentials": [{"method": "MACE-MPA-0 (a learned potential that was trained on PBE), at its own relaxed structure and not DFT's", "program": "UPET 0.3.1; MACE 0.3.16; ASE 3.30", "values": {"formation energy": -0.263}, "vCPU_hours": 0.35, "longest_run": "The learned potentials MACE-MPA-0, PET-MAD, PET-OMat and PET-OMATPES, relaxation in each (38 atoms): 35 s on 4 vCPUs (AMD EPYC)", "time_is_shared_with": ["PET-MAD", "PET-OMATPES", "PET-OMat"]}, {"method": "PET-MAD (a learned potential that was trained on r²SCAN), at its own relaxed structure and not DFT's", "program": "UPET 0.3.1; MACE 0.3.16; ASE 3.30", "values": {"formation energy": -0.483}, "vCPU_hours": 0.35, "longest_run": "The learned potentials MACE-MPA-0, PET-MAD, PET-OMat and PET-OMATPES, relaxation in each (38 atoms): 35 s on 4 vCPUs (AMD EPYC)", "time_is_shared_with": ["PET-OMATPES", "PET-OMat", "MACE-MPA-0"]}, {"method": "PET-OMat (a learned potential that was trained on PBE), at its own relaxed structure and not DFT's", "program": "UPET 0.3.1; MACE 0.3.16; ASE 3.30", "values": {"formation energy": -0.29}, "vCPU_hours": 0.35, "longest_run": "The learned potentials MACE-MPA-0, PET-MAD, PET-OMat and PET-OMATPES, relaxation in each (38 atoms): 35 s on 4 vCPUs (AMD EPYC)", "time_is_shared_with": ["PET-MAD", "PET-OMATPES", "MACE-MPA-0"]}, {"method": "PET-OMATPES (a learned potential that was trained on r²SCAN), at its own relaxed structure and not DFT's", "program": "UPET 0.3.1; MACE 0.3.16; ASE 3.30", "values": {"formation energy": -0.432}, "vCPU_hours": 0.35, "longest_run": "The learned potentials MACE-MPA-0, PET-MAD, PET-OMat and PET-OMATPES, relaxation in each (38 atoms): 35 s on 4 vCPUs (AMD EPYC)", "time_is_shared_with": ["PET-MAD", "PET-OMat", "MACE-MPA-0"]}], "the local density approximation": [{"method": "LDA", "program": "our DFT code", "notes": ["Its PAW files were made for PBE, and in tests two programs' LDA formation energies typically differed by 0.01 eV per atom, and by 0.02 in oxides."], "values": {"formation energy": -0.237}, "vCPU_hours": 0.026, "longest_run": "Our DFT code, LDA relaxation (2 atoms, 18×18×18 k-mesh, 4 steps): 5 s on 4 vCPUs (Intel Xeon)"}], "GGAs": [{"method": "BLYP", "program": "our DFT code", "values": {"formation energy": -0.362}, "vCPU_hours": 0.028, "longest_run": "Our DFT code, BLYP relaxation (2 atoms, 14×14×14 k-mesh, 5 steps): 5 s on 4 vCPUs (AMD EPYC)"}, {"method": "PBE", "program": "VASP 6.6.1", "values": {"formation energy": -0.281}}, {"method": "PBE", "program": "our DFT code", "values": {"formation energy": -0.275}, "vCPU_hours": 0.026, "longest_run": "Our DFT code, PBE relaxation (2 atoms, 14×14×14 k-mesh, 4 steps): 5 s on 4 vCPUs (Intel Xeon)"}, {"method": "PBEsol", "program": "our DFT code", "values": {"formation energy": -0.263}, "vCPU_hours": 0.027, "longest_run": "Our DFT code, PBEsol relaxation (2 atoms, 18×18×18 k-mesh, 5 steps): 5 s on 4 vCPUs (AMD EPYC)"}, {"method": "PBEsol", "program": "VASP 6.6.1", "values": {"formation energy": -0.275}}, {"method": "revPBE", "program": "our DFT code", "values": {"formation energy": -0.275}, "vCPU_hours": 0.026, "longest_run": "Our DFT code, revPBE relaxation (2 atoms, 14×14×14 k-mesh, 4 steps): 4 s on 4 vCPUs (AMD EPYC)"}, {"method": "RPBE", "program": "our DFT code", "values": {"formation energy": -0.277}, "vCPU_hours": 0.026, "longest_run": "Our DFT code, RPBE relaxation (2 atoms, 5,488 k-points, 4 steps): 5 s on 4 vCPUs (AMD EPYC)"}], "GGAs with dispersion forces": [{"method": "BEEF-vdW", "program": "VASP 6.6.1", "values": {"formation energy": -0.318}}, {"method": "optB86b-vdW", "program": "VASP 6.6.1", "values": {"formation energy": -0.367}}, {"method": "optB88-vdW", "program": "VASP 6.6.1", "values": {"formation energy": -0.405}}, {"method": "rev-vdW-DF2", "program": "VASP 6.6.1", "values": {"formation energy": -0.362}}, {"method": "rVV10", "program": "VASP 6.6.1", "values": {"formation energy": -0.297}}, {"method": "vdW-DF-cx", "program": "VASP 6.6.1", "values": {"formation energy": -0.359}}, {"method": "vdW-DF2", "program": "VASP 6.6.1", "values": {"formation energy": -0.396}}, {"method": "vdW-DF3-opt2", "program": "VASP 6.6.1", "values": {"formation energy": -0.359}}, {"method": "BEEF-vdW, with its ensemble's spread", "program": "VASP 6.6.1", "relaxed_again_from": "r²SCAN", "uncertainty_of_the_calculation": {"formation energy": 0.2}, "values": {"formation energy": -0.318}}], "meta-GGAs": [{"method": "LAK", "program": "VASP 6.6.1", "values": {"formation energy": -0.374}}, {"method": "MS2", "program": "VASP 6.6.1", "values": {"formation energy": -0.246}}, {"method": "OFR2", "program": "VASP 6.6.1", "notes": ["In our tests this functional took one or more elements, which it isn't run on, to energies that seem too low by over 0.1 eV per atom. A compound could do the same."], "values": {"formation energy": -0.443}}, {"method": "revTPSS", "program": "VASP 6.6.1", "notes": ["In our tests this functional took one or more elements, which it isn't run on, to energies that seem too low by over 0.1 eV per atom. A compound could do the same."], "values": {"formation energy": -0.382}}, {"method": "r²SCAN", "program": "our DFT code", "values": {"formation energy": -0.413, "cohesive energy": 7.19}, "vCPU_hours": 0.046, "longest_run": "Our DFT code, r²SCAN relaxation (2 atoms, 5,488 k-points, 4 steps): 7 s on 4 vCPUs (AMD EPYC)"}, {"method": "r²SCAN", "program": "VASP 6.6.1", "values": {"formation energy": -0.415, "cohesive energy": 7.18}}, {"method": "r²SCAN+D4", "program": "our DFT code", "values": {"formation energy": -0.423}, "vCPU_hours": 0.03, "longest_run": "Our DFT code, r²SCAN+D4 relaxation (2 atoms, 5,488 k-points, 3 steps): 6 s on 4 vCPUs (AMD EPYC)"}, {"method": "r²SCAN+rVV10", "program": "our DFT code", "values": {"formation energy": -0.426, "cohesive energy": 7.46}, "vCPU_hours": 0.059, "longest_run": "Our DFT code, r²SCAN+rVV10 relaxation (2 atoms, 14×14×14 k-mesh, 5 steps): 9 s on 4 vCPUs (Intel Xeon Platinum 8259CL)"}, {"method": "r²SCAN-L", "program": "VASP 6.6.1", "notes": ["In our tests this functional took one or more elements, which it isn't run on, to energies that seem too low by over 0.1 eV per atom. A compound could do the same."], "values": {"formation energy": -0.447}}, {"method": "SCAN", "program": "VASP 6.6.1", "values": {"formation energy": -0.344}}, {"method": "r²SCAN+rVV10, corrected for spin–orbit coupling", "program": "our DFT code", "structure_from": "r²SCAN+rVV10", "spin_orbit_shift_from": {"formation energy": "r²SCAN+rVV10+SOC in our DFT code"}, "values": {"formation energy": -0.453}, "vCPU_hours": 0.0067, "longest_run": "Our DFT code, r²SCAN+rVV10+SOC single point with density of states (2 atoms, 15×15×15 k-mesh): 6 s on 4 vCPUs (Intel Xeon 6975P-C)"}, {"method": "r²SCAN, corrected for spin–orbit coupling", "program": "our DFT code", "structure_from": "r²SCAN", "spin_orbit_shift_from": {"formation energy": "r²SCAN+SOC in our DFT code"}, "values": {"formation energy": -0.438}, "vCPU_hours": 0.013, "longest_run": "Our DFT code, r²SCAN+SOC single point with density of states (2 atoms, 15×15×15 k-mesh): 12 s on 4 vCPUs (AMD EPYC)"}], "hybrid functionals": [{"method": "B3LYP", "program": "our DFT code", "values": {"formation energy": -0.459}, "vCPU_hours": 1.6, "longest_run": "Our DFT code, B3LYP relaxation (2 atoms, 11×11×11 k-mesh, 5 steps): 5.8 min on 16 vCPUs (Intel Xeon)"}, {"method": "HSE06", "program": "our DFT code", "values": {"formation energy": -0.369}, "vCPU_hours": 0.48, "longest_run": "Our DFT code, HSE06 relaxation (2 atoms, 11×11×11 k-mesh, 4 steps): 98 s on 16 vCPUs (AMD EPYC)"}, {"method": "HSE06", "program": "VASP 6.6.1", "values": {"formation energy": -0.39}}, {"method": "HSE06+D3", "program": "our DFT code", "values": {"formation energy": -0.384}, "vCPU_hours": 0.71, "longest_run": "Our DFT code, HSE06+D3 relaxation (2 atoms, 11×11×11 k-mesh, 5 steps): 2.4 min on 16 vCPUs (Intel Xeon)"}, {"method": "HSEsol", "program": "our DFT code", "values": {"formation energy": -0.357}, "vCPU_hours": 0.77, "longest_run": "Our DFT code, HSEsol relaxation (2 atoms, 11×11×11 k-mesh, 5 steps): 2.7 min on 16 vCPUs (Intel Xeon)"}, {"method": "PBE0", "program": "our DFT code", "values": {"formation energy": -0.403}, "vCPU_hours": 0.52, "longest_run": "Our DFT code, PBE0 relaxation (2 atoms, 11×11×11 k-mesh, 4 steps): 1.8 min on 16 vCPUs (Intel Xeon)"}, {"method": "r²SCAN0", "program": "our DFT code", "values": {"formation energy": -0.49}, "vCPU_hours": 0.54, "longest_run": "Our DFT code, r²SCAN0 relaxation (2 atoms, 11×11×11 k-mesh, 4 steps): 1.9 min on 16 vCPUs (Intel Xeon)"}, {"method": "r²SCANh", "program": "our DFT code", "values": {"formation energy": -0.44}, "vCPU_hours": 0.46, "longest_run": "Our DFT code, r²SCANh relaxation (2 atoms, 11×11×11 k-mesh, 4 steps): 94 s on 16 vCPUs (AMD EPYC)"}, {"method": "HSE06, corrected for spin–orbit coupling", "program": "our DFT code", "structure_from": "HSE06", "spin_orbit_shift_from": {"formation energy": "r²SCAN+SOC in our DFT code"}, "values": {"formation energy": -0.395}, "vCPU_hours": 0.0078, "longest_run": "Our DFT code, r²SCAN+SOC single point with density of states (2 atoms, 15×15×15 k-mesh): 7 s on 4 vCPUs (AMD EPYC)"}], "the RPA": [{"method": "RPA", "program": "VASP 6.6.1", "structure_from": "r²SCAN", "uncertainty_of_the_calculation": {"formation energy": 0.31}, "notes": ["In our tests VASP's RPA missed the measured formation enthalpies of seven relaxed compounds of Th, U, Np and Pu by 0.20 eV per atom on average, mostly by binding them too weakly, and r²SCAN by 0.07.", "The RPA's orbitals, r²SCAN's and not PBEsol's, were chosen here partly because they matched measured energies and volumes slightly better, in tests that may have included this crystal."], "values": {"formation energy": -0.39}}]}, "without_a_value": [{"methods": ["revPBE+D3 in our DFT code"]}, {"methods": ["r²SCAN+D3 in our DFT code"]}, {"methods": ["AM05 in VASP"], "why": "It ran, and gave no value of this that we count. Its report says: Elemental C couldn't be calculated in AM05, so there is no formation energy."}, {"methods": ["r²SCAN in ABINIT"], "why": "Our set-up doesn't run it."}, {"methods": ["PBE+D3 in our DFT code"]}, {"methods": ["AFQMC on cohesion, on r²SCAN in our DFT code"], "why": "Our set-up doesn't run it: This set-up of AFQMC has no energy for a free atom of Th."}, {"methods": ["diffusion Monte Carlo on cohesion, on r²SCAN in our DFT code"], "why": "Our set-up doesn't run it: This tool has no energy for a free atom of Th."}]}